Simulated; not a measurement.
{"step": "CHCCH* → CHCC* + H*", "face": "Mo(111)", "about": "Part of a network of reactions for the thermal atomic layer deposition of Mo on itself. The slab was cut from the crystal at rev-vdW-DF2's lattice (a = 3.149 Å), and is 9.7 Å thick, with its lowest 50% of atoms held. In rev-vdW-DF2 its surface energy is 8% above that of the lowest face that was tried, (110). In rev-vdW-DF2's tests of this slab with Cl, CO and an adatom, a finer k-mesh than the energies' moved an energy of adsorption by up to 0.03 eV (1.5%), a wider cell (where the site was the same) by 0.010 eV (0.6%), and more held layers by 0.06 eV (3.7%), where the percentages are of those energies' mean size.", "method": "Plane-wave PAW DFT in our DFT code. rev-vdW-DF2 made the structures and vibrations, from starts that learned potentials proposed, and r²SCAN+rVV10, optB88-vdW and RPBE are single points on those structures. optB88-vdW is close kin to rev-vdW-DF2, so their agreement shows little, and RPBE has no dispersion, so it binds large fragments too weakly. A star marks what is adsorbed. Each fragment is alone in its cell on a clean face, where a film that grows is crowded and rough. Energies are electronic, with no zero-point energy unless they say so. The slab is Mo84, with its lowest 42 atoms held, in a cell of 1.20 nm² by 25 Å, with a dipole correction. Its k-mesh is 2×2 shifted for structures and 3×3 shifted for energies, which are extrapolated from a Gaussian smearing of 0.2 eV. Each energy had a search for lower electronic states. rev-vdW-DF2's also tested for a magnet, and the other methods have spin only where it found one. Wavenumbers are with the slab held still, so by the reduced mass the stretch of a bond to one of its atoms is too low, by up to about half where that atom is much the lighter. Reactants and products are each at their lowest found, and apart, from runs that aren't among those timed here. Atoms count as bonded within 1.22 times the sum of their covalent radii plus 0.1 Å, and hollows of different stacking aren't told apart.", "search": "The learned potential PET-MAD began 18 scans and 40 guesses with the bonds half made, and refined the lowest, which it also tried at 24 other places. Another learned potential climbed from 32 copies of the lowest tops. DFT tried 2 of the lowest paths, and a lower one may exist. Moves between sites and conformers are taken to be faster than the step. One calculator jumped between all these structures, which is the likely cause of any warning on its trajectory's energy.", "known_errors": ["Against 15 barriers of small molecules on Ru, Rh, Ir and NiAl, derived from measurements (three are those of functionals that match molecular beams, one of them RPBE), the mean absolute error was 0.41 eV (46% of the mean size) in rev-vdW-DF2, 0.50 (55%) in r²SCAN+rVV10, 0.35 (39%) in optB88-vdW and 0.16 (18%) in RPBE. On average rev-vdW-DF2 put the 7 from the gas 0.56 eV (77%) too low, the 5 splittings on the surface 0.29 eV (31%) too low and the 3 recombinations 0.28 eV (22%) too high. In rev-vdW-DF2, 29 differences between them of over 0.2 eV (0.87 on average) were 58% off, and 86% had the right sign. So rev-vdW-DF2 missed our pass mark (0.2 eV and 25%, with differences under 50% off and 85% right in sign). RPBE met it. Trends between faces are barely tested. No measured case had a halogen, a precursor or a large ligand, or was on Mo or a silicide.", "A random 162 steps were searched again on PET-MAD alone, about three times as hard and from another seed. In rev-vdW-DF2 its top was over 0.1 eV lower (about 14% of a typical barrier) in 24, and that much higher in 11. Only 10 of the lower ones were converged saddles that lead to the products, and those were at most 0.5 eV lower.", "As a test of the program alone, VASP made r²SCAN+rVV10 single points on the same structures for 1099 steps of smaller fragments without spin. Its barriers differed from our DFT code's by a mean 0.004 eV (0.6% of their mean size), and by at most 0.03."], "outcome": "The top is a saddle that was converged on DFT's forces, with a negative curvature along its mode. DFT relaxations from its two sides gave the structures before and after it. Those could stop at 0.05 eV/Å, so either may be a shelf and no true minimum.", "top_above_the_reactants_eV": {"rev-vdW-DF2": 0.67, "r²SCAN+rVV10": 0.63, "optB88-vdW": 0.73, "RPBE": 0.72, "range": "0.10 eV, 15% of their mean size (0.10 eV without RPBE)"}, "reaction_energy_eV": {"rev-vdW-DF2": -0.24, "r²SCAN+rVV10": -0.38, "optB88-vdW": -0.22, "RPBE": -0.21, "range": "0.17 eV, 65% of their mean size (0.16 eV without RPBE)", "signs": "agree"}, "rates": {"about": "By transition-state theory, at kT/h over the highest in free energy of the top and the two sides, with no tunnelling, diffusion or count of equivalent paths. Where two fragments meet, a constant is per site, and is to be multiplied by both coverages. The adsorbate's atoms vibrate harmonically on a rigid slab, with imaginary modes and those under 50 cm⁻¹ raised to that, which understates the entropy of what is loosely bound.", "°C": [200, 300, 400], "forward": {"rev-vdW-DF2_zero_point_change_to_the_top_eV": -0.16, "rev-vdW-DF2_prefactor_over_the_top_at_300_°C_per_s": "1.6e+13", "log10_rate_constant_per_s": {"rev-vdW-DF2": [7.8, 8.8, 9.5], "r²SCAN+rVV10": [8.1, 9.1, 9.8], "optB88-vdW": [7.1, 8.2, 9.0], "RPBE": [7.2, 8.3, 9.1], "range": [1.0, 0.9, 0.8], "range_without_RPBE": [1.0, 0.9, 0.8]}}, "backward": {"rev-vdW-DF2_zero_point_change_to_the_top_eV": -0.02, "rev-vdW-DF2_prefactor_over_the_top_at_300_°C_per_s": "5.9e+12", "log10_rate_constant_per_s": {"rev-vdW-DF2": [3.3, 5.0, 6.2], "r²SCAN+rVV10": [2.2, 4.1, 5.4], "optB88-vdW": [2.8, 4.6, 5.8], "RPBE": [3.0, 4.8, 6.0], "range": [1.1, 0.9, 0.8], "range_without_RPBE": [1.1, 0.9, 0.8]}}}, "in_rev-vdW-DF2": {"apart": {"CHCCH*": "C to 3 Mo (×2); C to 4 Mo", "CHCC*": "C to 4 Mo (×2); C to 2 Mo", "H*": "H to 2 Mo"}, "along_the_path": {"before": {"eV_against_the_top_on_the_structures_mesh": -0.51, "parting_C1–H2_Å": 1.13, "bonded": "C to 4 Mo (×2); C to 2 Mo"}, "top": {"eV_against_the_top_on_the_structures_mesh": 0.0, "parting_C1–H2_Å": 1.5, "bonded": "C to 4 Mo (×2); H to 1 Mo; C to 2 Mo"}, "after": {"eV_against_the_top_on_the_structures_mesh": -0.95, "parting_C1–H2_Å": 2.78, "bonded": "C to 4 Mo (×2); H to 2 Mo; C to 2 Mo"}}, "at_the_top": {"bonds_to_the_slab_Å": {"C1–Mo(s)": [2.2, 2.21, 2.23, 2.41], "H2–Mo(s)": [1.82], "C3–Mo(s)": [2.2, 2.29, 2.36, 2.64], "C4–Mo(s)": [2.1, 2.3]}, "own_bonds_Å": {"C1–C3": 1.42, "C3–C4": 1.41, "C4–H5": 1.09}, "bader_charge_e": -1.83, "bader_charges_e": {"C1": -0.69, "H2": -0.15, "C3": -0.56, "C4": -0.48, "H5": 0.06}, "work_function_eV": {"clean": 4.27, "with_it": 4.27}, "d_band_centre_of_the_bonded_atoms_when_clean_eV": -0.16, "largest_move_of_a_slab_atom_Å": 0.12, "wavenumbers_cm-1": "1020i 199 251 318 327 392 480 519 616 716 888 933 1337 1572 3034", "structure_Å": "C1 0.00 0.00 0.57; H2 0.48 -1.29 1.17; C3 1.21 0.72 0.71; C4 2.47 0.77 1.34; H5 2.62 1.19 2.35; Mo(s) 0.89 -0.11 -1.47; Mo(s) -1.78 0.42 -0.67; Mo(s) -0.78 -2.00 0.06; Mo(s) -0.10 2.35 0.05; Mo(s) 2.60 1.91 -0.66; Mo(s) 3.40 -0.60 0.06"}}, "run_times": ["a search for a fragment's poses with the learned potential PET-MAD (89 atoms): 432 s on 16 vCPUs (Intel Xeon).", "a search for a step's saddles with the learned potential PET-MAD (89 atoms): 398 s on 16 vCPUs (Intel Xeon).", "rev-vdW-DF2 search for a saddle and its ends in our DFT code, with the learned potential PET-MAD choosing the steps (89 atoms): 926 s on 16 vCPUs (Intel Xeon).", "rev-vdW-DF2 relaxation of a slab in our DFT code (84 atoms): 71 s on 16 vCPUs (Intel Xeon).", "rev-vdW-DF2 single point on a slab in our DFT code, with a search for lower electronic states, 3 runs (84 to 89 atoms): 55 to 929 s each on 16 vCPUs (AMD EPYC, Intel Xeon).", "r²SCAN+rVV10 single point on a slab in our DFT code, with a search for lower electronic states, 2 runs (84 to 89 atoms): 183 to 259 s each on 16 vCPUs (AMD EPYC).", "optB88-vdW single point on a slab in our DFT code, with a search for lower electronic states, 2 runs (84 to 89 atoms): 81 to 98 s each on 16 vCPUs (Intel Xeon).", "RPBE single point on a slab in our DFT code, with a search for lower electronic states, 2 runs (84 to 89 atoms): 85 to 168 s each on 16 vCPUs (Intel Xeon).", "searches for saddles and their ends with a learned potential, and not DFT (89 atoms): 11 s on one shared H100.", "rev-vdW-DF2 force constants of an adsorbate by finite differences in our DFT code (89 atoms): 839 s on 16 vCPUs (Intel Xeon)."]}